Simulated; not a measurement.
{"formula": "Ni4BP", "space_group": "C2/c", "property": "plasma frequency and Fermi velocity", "method": {"name": "r²SCAN", "program": "The DFT code and BoltzTraP2 26.3.1", "known_error": "In our tests on 28 metals, its plasma frequencies missed the measured ones by 13% in the median and were mostly too high, most of all in the magnets Fe and FeSn, at 1.7 and 2.6 times the measured."}, "notes": ["BoltzTraP2 interpolated the bands from 1333 irreducible k-points. The sums over the Fermi surface are at 300 K, without spin–orbit coupling. The plasma frequency is Drude's, unscreened. All electrons are taken to have one mean free path λ, which isn't calculated. Correlations that make electrons heavier are left out."], "caution": "The crystal's structure or ground state is in some doubt; see the notes after the results.", "structure": {"cell": {"a": 6.43, "b": 9.602, "c": 4.173, "beta": 113.86}, "sites": [["Ni", "8f", 0.1188, 0.1741, 0.0777], ["Ni", "8f", 0.2057, 0.4304, 0.3133], ["B", "4e", 0, 0.0001, 0.25], ["P", "4e", 0, 0.6352, 0.25]], "relaxed_in": "r²SCAN", "starting_structure": "a calculated one from the Alexandria database"}, "values": {"plasma_frequency_eV": 4.06, "rms_fermi_velocity_1e5_m_per_s": 3.56, "resistivity_times_mean_free_path_1e-16_ohm_m2": 11.1, "lowest_plasma_frequency_eV": 3.73, "highest_plasma_frequency_eV": 4.57, "resistivity_times_mean_free_path_along_best_axis_1e-16_ohm_m2": 8.3, "resistivity_times_mean_free_path_along_worst_axis_1e-16_ohm_m2": 14.0}, "ground_state": {"method": "r²SCAN", "program": "dft", "energy_above_hull_meV_per_atom": 72, "magnetic_order": "none"}, "notes_on_the_results": {"notes": ["The plasma frequency is 4.57 eV at 11° from c, 3.83 along b and 3.73 at 11° from the normal to the bc plane, with a root mean square of 4.06. On their own k-mesh, these sums have 0.49 states per eV and atom at the Fermi level.", "The resistivity times λ is 8.30 × 10⁻¹⁶ Ω m² at 9° from c, 12.7 along b and 14.0 at 9° from the normal to the bc plane, with a harmonic mean of 11.1.", "The remaining notes are on the crystal's structure and ground state.", "Another structure of this formula, one from Alexandria in space group P4/mmm, lies 14 meV per atom below the crystal."]}, "run_times": {"this_property": ["r²SCAN single point with band energies, 6 runs (12 atoms, 352 k-points): from 17 s (bands at 201 k-points) to 30 s (bands at 534 k-points) on 16 vCPUs, summing to 2.6 min.", "BoltzTraP2, band interpolation and Boltzmann transport, 3 runs (12 atoms, 6 bands): from 5 s (201 irreducible k-points) to 13 s (1,333 irreducible k-points) on 4 vCPUs (AMD EPYC), summing to 23 s.", "Together these used 43 vCPU-minutes."]}}